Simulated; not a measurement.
{"reaction": "[Pb(C₂H₅O₇P₂)(H₂O)₃]⁻ ⇌ [Pb(C₂H₄O₇P₂)(H₂O)]²⁻ + 2 H₂O + H⁺", "what": "Loss of a proton from Pb(II) with 1 × 1-hydroxyethane-1,1-diphosphonate, at a net charge of −1", "ligand": {"name": "1-hydroxyethane-1,1-diphosphonate", "as_a_neutral_molecule": "C₂H₈O₇P₂", "SMILES_without_its_movable_protons,_and_with_its_donors_numbered": "[O-:1]P([O-:2])(=[O:3])C(C)([O-:7])P([O-:4])([O-:5])=[O:6]"}, "about": "An equilibrium in water at 25 °C and infinite dilution, of the sort that decides what wet etches, cleans and polishes dissolve and keep in solution. A complex here has one central atom, and is given in its lowest form found, with whatever number of bound waters that has. Ions and ligands are crossed to fill series, so many of these species would really precipitate, polymerise or react further, or form too slowly to be seen, and none of that is considered.", "series": ["Loss of a proton from M(II) with 1 × 1-hydroxyethane-1,1-diphosphonate, at a net charge of −1", "Loss of a proton from Pb(II) with 1 × L, at a net charge of −1", "Loss of a proton from Pb(II) with n × 1-hydroxyethane-1,1-diphosphonate, at a net charge of +1 − 2n", "Loss of a proton from Pb(II) with 1 × 1-hydroxyethane-1,1-diphosphonate, at a net charge of q"], "method": {"solvent": "There are two models of the water, both inside a continuum. The fuller one gives each solute 12 explicit outer waters, beyond any that are bound to its centre. The other has no outer waters. The continuum has no hydrogen bonds, and hydrates small or highly charged ions too weakly, so without outer waters a reaction that neutralises charge is often too favourable by many powers of ten.", "structures": "The learned potential OrbMol-v2, with a cheap continuum and corrections from DFT, searched the number of bound waters, the donors, the protons' places, the shape and the conformation. The lowest forms were then relaxed in B3LYP-D4 by PySCF, in C-PCM water with SMD's radii, with def2-SVP on H to F, def2-TZVP on heavier atoms (less the main groups' f functions), and diffuse functions on N, chalcogens and halogens. They were ranked by their free energy in ωB97M-V, the main method, less 8 kJ/mol for each bound water, which is our estimate of its gain from outer waters. The lowest was given outer waters, as were any close second and any likely form with one or two more bound waters, which may last only among outer ones. The lowest of those was then taken, by that method and the potential's vibrations, or by DFT's own where those were in doubt. It's used in every method. The model with no outer waters uses the form from which that cluster was begun, which needn't be its own lowest. Except under its clusters, a species is described below as it is with no outer waters.", "outer_waters": "The learned potential searched about 250 arrangements of the outer waters on that form, and B3LYP-D4 relaxed the whole of the likeliest cluster in which the solute keeps its protons and ligands. Its vibrations are from one-sided differences of DFT's forces, less the potential's estimate of their anharmonic error. A solute X has the chemical potential of X(H₂O)₁₂, less that of (H₂O)₁₂ at a twelfth of the liquid's concentration. One minimum so stands for the liquid's many arrangements. Bound waters may come off as it relaxes, which leaves more than 12 outer ones, and those further ones are subtracted at water's own chemical potential. The solute's conformation isn't searched again among the waters, so it may keep an inner hydrogen bond that they would really open. A free ligand, or an ion with only water's ligands, usually has the mean of two or three independent searches. Any CCSD(T) value with outer waters is ωB97M-V's, plus what CCSD(T) changes in the reaction without them, in which each proton is for this counted as H₃O⁺ less H₂O. There is none if a species has another form among the waters.", "free_energies": "All methods share the terms for nuclear motion: a rigid rotor with B3LYP-D4's unscaled harmonic vibrations, from differences of its forces, with Grimme's free-rotor entropy for modes under about 100 cm⁻¹. Small imaginary wavenumbers, which waters' nearly free turns often give, count as real. The terms include the spin's multiplicity and the symmetry number, which for a complex and its clusters is that of its donors on the nearest ideal polyhedron, halved if it's chiral and its ligand isn't. A linear complex has the whole molecule's, if that is larger. Other forms, conformers and orbital degeneracy aren't counted. Solutes are at 1 mol/L, and water is the pure liquid.", "energies": "Final energies are single points by PySCF, in the def2-TZVPD basis with density fitting, in SMD's continuum of water at 25 °C, with SMD18's radii for Br and I and at least 2 Å for each metal. Elements past Kr have def2's scalar-relativistic core potentials, and there is no other relativity, no spin–orbit coupling and no counterpoise correction. The second continuum is C-PCM, with 1.2 times the van der Waals radii (1.32 Å for H, and at least 2.4 Å for metals) and no surface tensions. The values in a vacuum are on the same structures. There most ions with two or more negative charges don't bind their last electrons, which only the basis holds in.", "water": "With outer waters, a water molecule's chemical potential is the step from (H₂O)₁₂ to (H₂O)₁₃, by the means of about 16 searches of each. Without them, it's that of one molecule in the continuum, at 55.34 mol/L.", "protons": "With outer waters, the proton's chemical potential is calculated, as the step from (H₂O)₁₂ to H⁺(H₂O)₁₂. Without them it isn't calculated: its hydration free energy is −1112.5 kJ/mol, which Tissandier and colleagues derived from measurements (as given by Kelly, Cramer and Truhlar, J. Phys. Chem. B 111, 408).", "properties": "Charges, spins and Wiberg's bond orders are of ωB97M-V's orbitals in SMD, in intrinsic atomic orbitals that are built on the free atoms' Hartree–Fock orbitals. The frontier levels are that calculation's too, where the lowest empty one is often a diffuse state, and the dipole is about the centre of mass.", "tests": "Of 464 species that were searched again with twice the starts, 13 came out over 14 kJ/mol lower with outer waters, which is 2.5 powers of ten in a constant, and 13 as much higher. The largest fall was 25 kJ/mol. Of 925 searches of outer waters on ions that had several, 1 ended over 25 kJ/mol above their middle one, or the lower of two. Such a stray is left out, but wouldn't be noticed in a complex with a ligand, which nearly always has only one. In 189 reactions with no outer waters, ωB97M-V/def2-QZVPPD was 2.9 kJ/mol from the main method on average (4.2% of their free energies' mean size). In 189 reactions with no outer waters, ωB97M-V by Psi4 was 0.9 kJ/mol from the main method on average (1.3% of their free energies' mean size).", "runs": "The runs below include those on rival forms, whose warnings needn't apply to the forms that are used."}, "results": [{"model": "with 12 outer waters", "equation": "[Pb(C₂H₅O₇P₂)(H₂O)₃]⁻ ⇌ [Pb(C₂H₄O₇P₂)(H₂O)]²⁻ + 2 H₂O + H⁺", "known_error": "Against 183 pKa values of complexes and oxoacids that were measured, or follow from measured constants, ωB97M-V's values with 12 outer waters were 1.6 powers of ten off on average (26% of their mean size), with a mean error of −0.3. The other methods' average misses were: PBE0-D3(BJ) 2.2, r²SCAN-D4 2.6, CCSD(T) 2.1 (on 81). Between like-charged cases that differ only in the ion or the ligand, the 1548 changes were off by 55% of their measured mean size, and 90% of the 1221 of a power of ten or more had the right sign. Within one oxidation state, the 563 changes were off by 80% of their measured mean size, and 85% of the 362 of a power of ten or more had the right sign. The check of ωB97M-V, whose marks were 2 powers of ten, 50% and 85%, was missed. For the 29 with this case's charges, the mean error was +0.0, with a standard deviation of 1.6. For the 4 with this ion, the mean error was −1.1. For the 4 with this ligand, the mean error was +0.4.", "scatter": "Independent searches of one solute's outer waters scatter by about 6 kJ/mol, which here is a standard deviation of about 1.4 in the value.", "pKa": {"ωB97M-V": 3.5, "PBE0-D3(BJ)": 2.7, "r²SCAN-D4": 1.7}, "agreement": "The 3 methods agree in sign, and span 1.8, or 51% of ωB97M-V's value. They share the structures and the model of the water, whose errors aren't in that spread."}, {"model": "with no outer waters", "equation": "[Pb(C₂H₅O₇P₂)(H₂O)₃]⁻ ⇌ [Pb(C₂H₄O₇P₂)(H₂O)]²⁻ + 2 H₂O + H⁺", "known_error": "Against 184 pKa values of complexes and oxoacids that were measured, or follow from measured constants, ωB97M-V's values with no outer waters were 3.7 powers of ten off on average (61% of their mean size), with a mean error of −1.6. The other methods' average misses were: PBE0-D3(BJ) 3.7, r²SCAN-D4 3.6, LC-ωPBE-D3(BJ) 3.8, CCSD(T) 4.3 (on 98). Between like-charged cases that differ only in the ion or the ligand, the 1583 changes were off by 91% of their measured mean size, and 87% of the 1256 of a power of ten or more had the right sign. Within one oxidation state, the 564 changes were off by 118% of their measured mean size, and 85% of the 363 of a power of ten or more had the right sign. The check of ωB97M-V, whose marks were 2 powers of ten, 50% and 85%, was missed. For the 29 with this case's charges, the mean error was +2.8, with a standard deviation of 2.9. For the 4 with this ion, the mean error was −1.7. For the 4 with this ligand, the mean error was +0.4.", "pKa": {"ωB97M-V": 2.7, "PBE0-D3(BJ)": 6.3, "r²SCAN-D4": 5.1, "LC-ωPBE-D3(BJ)": 4.9}, "agreement": "The 4 methods agree in sign, and span 3.6, or 133% of ωB97M-V's value. They share the structures and the model of the water, whose errors aren't in that spread.", "in_another_continuum": {"ωB97M-V in C-PCM": 5.9}}], "free_energy's_parts_kJ_per_mol": {"ωB97M-V energy in a vacuum": 1781.5, "ωB97M-V SMD solvation": -542.5, "the protons' cited hydration": -1112.5, "B3LYP-D4 nuclear motion, with spin and symmetry": -111.0, "total with no outer waters": 15.4, "ωB97M-V change to the model with outer waters": 4.7, "total with 12 outer waters": 20.1}, "species": [{"species": "[Pb(C₂H₅O₇P₂)(H₂O)₃]⁻", "spin": "singlet", "coordination_number": 5, "shape": "irregular, and nearest to square pyramidal", "opposite_each_other": ["H₂O and H₂O"], "bonds_to_the_centre": [{"donor": "phosphoryl O of C₂H₅O₇P₂", "B3LYP-D4_lengths_Å": [2.385, 2.406], "ωB97M-V_bond_orders": [0.37, 0.34]}, {"donor": "H₂O", "B3LYP-D4_lengths_Å": [2.653, 2.706, 2.914], "ωB97M-V_bond_orders": [0.2, 0.18, 0.12]}], "ωB97M-V_charges_e": {"Pb": 1.29, "C₂H₅O₇P₂": -2.39, "H₂O, on average": 0.03}, "the_ligands'_movable_protons_are_on": {"phosphoryl O": 1, "alcohol O": 1}, "most_positive_proton": {"on": "O", "ωB97M-V_charge_e": 0.419, "B3LYP-D4_bond_length_Å": 0.97}, "ωB97M-V_levels_eV": {"highest filled": -9.496, "lowest empty": 0.738}, "ωB97M-V_dipole_D": 25.99, "ωB97M-V_SMD_solvation_energy_kJ_per_mol": -432.7, "B3LYP-D4_zero_point_energy_kJ_per_mol": 445.5, "symmetry_number": 1, "searched": {"relaxations by the learned potential": 308, "constitutions ranked by DFT": 32, "forms that DFT began to relax": 9}, "other_forms": [{"form": "[Pb(C₂H₅O₇P₂)(H₂O)]⁻", "spin": "singlet", "shape": "seesaw", "donors": {"phosphoryl O of C₂H₅O₇P₂": 3, "H₂O": 1}, "the_ligands'_movable_protons_are_on": {"alcohol O": 1, "phosphoryl O": 1}, "free_energy_above_it_with_no_outer_waters_kJ_per_mol": {"ωB97M-V": -28.3, "PBE0-D3(BJ)": -25.0, "r²SCAN-D4": -20.0, "LC-ωPBE-D3(BJ)": -33.4}}, {"form": "[Pb(C₂H₅O₇P₂)]⁻", "spin": "singlet", "shape": "trigonal pyramidal", "donors": {"phosphoryl O of C₂H₅O₇P₂": 3}, "the_ligands'_movable_protons_are_on": {"phosphoryl O": 1, "alcohol O": 1}, "free_energy_above_it_with_no_outer_waters_kJ_per_mol": {"ωB97M-V": -25.6, "PBE0-D3(BJ)": -23.6, "r²SCAN-D4": -14.7, "LC-ωPBE-D3(BJ)": -32.4}}], "B3LYP-D4_harmonic_wavenumbers_cm⁻¹": "37 59 65 80 91 110 111 128 131 142 154 166 185 200 207 223 229 250 253 262 266 284 299 319 342 353 388 406 422 430 444 466 480 502 506 527 539 549 627 775 780 807 853 908 928 952 1001 1015 1074 1100 1124 1136 1148 1210 1345 1382 1438 1445 1579 1601 1624 3039 3117 3155 3227 3346 3434 3575 3688 3805 3814 3816", "B3LYP-D4_atoms_Å": "Pb 0.000 0.000 0.000; O 1.097 -1.279 -1.717; P 1.623 -0.706 -3.033; O 2.394 0.687 -2.717; O 2.560 -1.578 -3.805; C 0.174 -0.176 -4.050; C -0.677 -1.393 -4.417; O 0.704 0.410 -5.255; P -0.819 1.161 -3.154; O -0.003 1.492 -1.861; O -2.185 0.601 -2.764; O -0.834 2.321 -4.125; H -0.083 -2.098 -5.019; H -1.550 -1.079 -5.009; H -1.036 -1.919 -3.523; O -2.500 1.492 -0.124; O 2.518 0.966 0.219; O -1.930 -1.470 -1.076; H 1.718 1.316 -2.357; H 0.335 1.316 -5.294; H -2.548 1.249 -1.079; H -3.211 0.987 0.297; H 2.888 0.785 -0.665; H 3.036 0.413 0.826; H -2.155 -0.803 -1.782; H -2.681 -1.453 -0.463", "forms_compared_with_outer_waters": {"about": "Each is from its own search, and as DFT left it. Their free energies are by ωB97M-V and the learned potential's vibrations, and are unsure by about 10 kJ/mol. ", "forms": [{"form": "[Pb(C₂H₅O₇P₂)(H₂O)₃]⁻", "spin": "singlet", "shape": "square pyramidal", "donors": {"phosphoryl O of C₂H₅O₇P₂": 2, "H₂O": 3}, "the_ligands'_movable_protons_are_on": {"phosphoryl O": 1, "alcohol O": 1}, "free_energy_kJ_per_mol": 0}, {"form": "[Pb(C₂H₅O₇P₂)(H₂O)]⁻", "spin": "singlet", "shape": "trigonal pyramidal", "donors": {"phosphoryl O of C₂H₅O₇P₂": 2, "H₂O": 1}, "the_ligands'_movable_protons_are_on": {"alcohol O": 1, "phosphoryl O": 1}, "free_energy_kJ_per_mol": 5}, {"form": "[Pb(C₂H₅O₇P₂)(H₂O)₃]⁻", "spin": "singlet", "shape": "pentagonal pyramidal", "donors": {"phosphoryl O of C₂H₅O₇P₂": 3, "H₂O": 3}, "the_ligands'_movable_protons_are_on": {"phosphoryl O": 1, "alcohol O": 1}, "free_energy_kJ_per_mol": 25}]}, "its_clusters_with_outer_waters": [{"hydrogen_bonds_given_to_the_outer_waters": 5, "hydrogen_bonds_taken_from_them": 9, "ωB97M-V_charge_on_them_e": -0.23, "B3LYP-D4_bonds_to_the_centre_Å": {"phosphoryl O of C₂H₅O₇P₂": [2.351, 2.473], "H₂O": [2.659, 2.671, 2.731]}, "ωB97M-V_chemical_potential_less_that_with_no_outer_waters_kJ_per_mol": -38.8}], "the_first_cluster's_B3LYP-D4_atoms_Å": "Pb 0.000 0.000 0.000; O 1.651 -0.680 -1.710; P 2.081 0.121 -2.927; O 2.548 1.573 -2.448; O 3.217 -0.502 -3.709; C 0.638 0.335 -4.060; C 0.223 -1.052 -4.562; O 1.091 1.118 -5.180; P -0.809 1.232 -3.263; O -0.486 1.467 -1.772; O -2.056 0.359 -3.408; O -0.873 2.561 -4.013; H 1.065 -1.534 -5.078; H -0.614 -0.956 -5.268; H -0.095 -1.696 -3.731; O -1.754 1.683 1.246; O 1.784 1.978 0.204; O -2.134 -1.132 -1.110; H 2.111 2.425 -2.809; H 0.580 1.950 -5.164; H -1.631 2.526 0.745; H -2.618 1.320 0.931; H 2.225 1.820 -0.660; H 2.421 1.678 0.905; H -2.149 -0.691 -1.997; H -2.854 -0.679 -0.617; O -3.364 0.268 -5.784; H -4.045 0.951 -5.704; H -2.872 0.309 -4.925; O -4.210 1.729 -2.361; H -3.501 1.178 -2.770; H -3.862 2.644 -2.475; O -1.342 3.701 -0.543; H -1.021 2.918 -1.063; H -0.526 4.229 -0.411; O -3.974 0.613 0.080; H -4.144 1.097 -0.775; H -4.841 0.461 0.486; O 1.391 -0.490 3.291; H 1.596 -0.886 4.151; H 0.659 0.155 3.468; O -0.549 1.389 3.658; H -1.213 1.185 4.333; H -1.058 1.507 2.817; O 3.364 1.004 2.167; H 2.692 0.452 2.644; H 3.657 1.664 2.813; O 1.455 3.804 -3.151; H 0.553 3.527 -3.441; H 1.346 4.198 -2.256; O 3.418 -3.204 -3.905; H 3.344 -2.220 -3.815; H 4.093 -3.459 -3.260; O -2.841 4.149 -2.855; H -2.399 4.200 -1.979; H -2.179 3.645 -3.386; O 1.274 4.586 -0.464; H 1.801 5.270 -0.025; H 1.553 3.721 -0.073; O 4.544 1.074 -5.494; H 4.059 0.503 -4.846; H 3.854 1.648 -5.860"}, {"species": "[Pb(C₂H₄O₇P₂)(H₂O)]²⁻", "spin": "singlet", "coordination_number": 4, "shape": "distorted pyramidal, with the ion at the apex", "bonds_to_the_centre": [{"donor": "phosphoryl O of C₂H₄O₇P₂", "B3LYP-D4_lengths_Å": [2.321, 2.393, 2.564], "ωB97M-V_bond_orders": [0.41, 0.35, 0.25]}, {"donor": "H₂O", "B3LYP-D4_lengths_Å": [2.632], "ωB97M-V_bond_orders": [0.21]}], "ωB97M-V_charges_e": {"Pb": 1.25, "C₂H₄O₇P₂": -3.26, "H₂O": 0.0}, "the_ligands'_movable_protons_are_on": {"alcohol O": 1}, "most_positive_proton": {"on": "O", "ωB97M-V_charge_e": 0.407, "B3LYP-D4_bond_length_Å": 0.97}, "ωB97M-V_levels_eV": {"highest filled": -9.209, "lowest empty": 0.918}, "ωB97M-V_dipole_D": 22.94, "ωB97M-V_SMD_solvation_energy_kJ_per_mol": -913.7, "B3LYP-D4_zero_point_energy_kJ_per_mol": 285.4, "symmetry_number": 0.5, "searched": {"relaxations by the learned potential": 308, "constitutions ranked by DFT": 32, "forms that DFT began to relax": 9}, "other_forms": [{"form": "[Pb(C₂H₄O₇P₂)(H₂O)₂]²⁻", "spin": "singlet", "shape": "seesaw", "donors": {"phosphoryl O of C₂H₄O₇P₂": 2, "H₂O": 2}, "the_ligands'_movable_protons_are_on": {"alcohol O": 1}, "free_energy_above_it_with_no_outer_waters_kJ_per_mol": {"ωB97M-V": 12.4, "PBE0-D3(BJ)": 6.0, "r²SCAN-D4": 6.5, "LC-ωPBE-D3(BJ)": 11.2}}], "B3LYP-D4_harmonic_wavenumbers_cm⁻¹": "59 77 97 128 158 164 176 207 208 213 241 249 259 284 301 305 348 389 395 399 463 477 494 516 523 537 549 634 783 900 908 946 958 982 1007 1066 1082 1103 1117 1140 1305 1373 1436 1442 1600 2980 3030 3110 3133 3654 3806", "B3LYP-D4_atoms_Å": "Pb 0.000 0.000 0.000; O -3.156 -2.746 1.365; P -2.144 -2.096 0.452; O -0.669 -2.328 0.842; O -2.307 -0.551 0.315; C -2.379 -2.744 -1.273; C -3.867 -2.769 -1.643; O -1.859 -4.095 -1.285; P -1.422 -1.779 -2.561; O -0.084 -1.316 -1.910; O -2.249 -0.560 -2.974; O -1.175 -2.794 -3.664; H -4.001 -3.084 -2.690; H -4.400 -3.481 -0.996; H -4.327 -1.778 -1.522; O -1.227 1.535 -1.751; H -1.585 -4.267 -2.205; H -1.690 0.797 -2.260; H -1.935 2.020 -1.299", "forms_compared_with_outer_waters": {"about": "Each is from its own search, and as DFT left it. Their free energies are by ωB97M-V and the learned potential's vibrations, and are unsure by about 10 kJ/mol. ", "forms": [{"form": "[Pb(C₂H₄O₇P₂)(H₂O)]²⁻", "spin": "singlet", "shape": "seesaw", "donors": {"phosphoryl O of C₂H₄O₇P₂": 3, "H₂O": 1}, "the_ligands'_movable_protons_are_on": {"alcohol O": 1}, "free_energy_kJ_per_mol": 0}, {"form": "[Pb(C₂H₄O₇P₂)(H₂O)₃]²⁻", "spin": "singlet", "shape": "square pyramidal", "donors": {"phosphoryl O of C₂H₄O₇P₂": 2, "H₂O": 3}, "the_ligands'_movable_protons_are_on": {"alcohol O": 1}, "free_energy_kJ_per_mol": 4}]}, "its_clusters_with_outer_waters": [{"hydrogen_bonds_given_to_the_outer_waters": 1, "hydrogen_bonds_taken_from_them": 10, "ωB97M-V_charge_on_them_e": -0.67, "B3LYP-D4_bonds_to_the_centre_Å": {"phosphoryl O of C₂H₄O₇P₂": [2.319, 2.385, 2.789], "H₂O": [2.505]}, "ωB97M-V_chemical_potential_less_that_with_no_outer_waters_kJ_per_mol": -59.3}], "the_first_cluster's_B3LYP-D4_atoms_Å": "Pb 0.000 0.000 0.000; O -3.077 -2.745 1.786; P -2.113 -2.183 0.758; O -0.638 -2.521 1.009; O -2.213 -0.637 0.621; C -2.581 -2.837 -0.911; C -4.101 -2.821 -1.103; O -2.096 -4.195 -0.970; P -1.744 -1.893 -2.288; O -0.357 -1.431 -1.790; O -2.612 -0.686 -2.658; O -1.595 -2.926 -3.403; H -4.362 -3.121 -2.129; H -4.567 -3.530 -0.404; H -4.519 -1.823 -0.919; O -1.179 1.427 -1.687; H -2.025 -4.439 -1.909; H -1.742 0.748 -2.143; H -1.825 2.084 -1.324; O 0.294 -4.150 3.007; H -0.036 -3.509 2.329; H 0.552 -4.929 2.469; O -5.642 -2.024 2.060; H -5.824 -2.032 3.012; H -4.700 -2.333 1.974; O 0.739 -6.219 1.104; H 0.960 -5.479 0.486; H -0.235 -6.332 1.000; O 1.238 -3.973 -0.408; H 0.518 -3.427 -0.014; H 0.993 -4.102 -1.353; O -4.699 0.845 -1.591; H -4.814 0.612 -0.638; H -3.989 0.245 -1.913; O -3.236 3.063 -0.930; H -3.842 2.320 -1.191; H -3.352 3.149 0.029; O -2.062 -6.282 0.884; H -2.244 -5.862 1.757; H -2.149 -5.545 0.240; O -4.659 0.428 1.122; H -5.136 -0.354 1.478; H -3.736 0.093 1.001; O -4.268 -0.585 -4.787; H -3.839 -0.009 -5.437; H -3.642 -0.609 -4.016; O -2.406 -4.887 3.286; H -1.442 -4.709 3.374; H -2.717 -4.095 2.779; O -3.632 -3.313 -5.186; H -3.976 -2.395 -5.191; H -2.885 -3.247 -4.542; O 0.603 -4.460 -3.093; H 1.294 -4.118 -3.678; H -0.190 -3.885 -3.265"}], "run_times": ["a search by a learned potential (OrbMol-v2, with a cheap continuum), with single points and forces by B3LYP-D4 in C-PCM water in PySCF, 2 runs (34 to 35 atoms): 1,368 to 1,582 s each on 16 vCPUs (AMD EPYC, Intel Xeon).", "relaxation of the likeliest forms by B3LYP-D4 in C-PCM water, in PySCF, 2 runs (31 to 35 atoms): 1,464 to 1,590 s each on 16 vCPUs (AMD EPYC).", "a search by a learned potential (OrbMol-v2, with a cheap continuum), with single points by B3LYP-D4 in C-PCM water in PySCF (3 atoms): 18 s on 8 vCPUs (AMD EPYC).", "relaxation of the likeliest forms by B3LYP-D4 in C-PCM water, in PySCF (3 atoms): 17 s on 4 vCPUs (AMD EPYC).", "vibrations by B3LYP-D4 in C-PCM water, in PySCF (3 atoms): 5 s on 4 vCPUs (AMD EPYC).", "def2-TZVPD single points in PySCF, in four functionals in SMD water, and in ωB97M-V also in C-PCM and a vacuum, 4 runs (3 to 20 atoms): 11 to 1,263 s each on 4 vCPUs (AMD EPYC, Intel Xeon).", "def2-TZVPD single points in PySCF, in four functionals in SMD water, and in ωB97M-V also in C-PCM and a vacuum, 5 runs (22 to 29 atoms): 642 to 1,089 s each on 8 vCPUs (AMD EPYC).", "vibrations by B3LYP-D4 in C-PCM water, in PySCF, 5 runs (17 to 26 atoms): 239 to 2,067 s each on 16 vCPUs (AMD EPYC, Intel Xeon).", "a search for forms with more bound waters by a learned potential (OrbMol-v2, with a cheap continuum), with single points by B3LYP-D4 in C-PCM water in PySCF, 2 runs (28 to 32 atoms): 198 to 244 s each on 8 vCPUs (AMD EPYC, Intel Xeon).", "a search of outer waters by a learned potential (OrbMol-v2, with a cheap continuum), 6 runs (55 to 68 atoms): 1,111 to 1,639 s each on 32 vCPUs (AMD EPYC).", "relaxation with outer waters by B3LYP-D4 in C-PCM water, in PySCF, 6 runs (55 to 68 atoms): 548 to 3,476 s each on 32 vCPUs (AMD EPYC, Intel Xeon).", "def2-TZVPD single points in PySCF, in three functionals in SMD water, 5 runs (55 to 62 atoms): 1,011 to 1,529 s each on 32 vCPUs (AMD EPYC).", "def2-TZVPD single points in PySCF, in three functionals in SMD water (68 atoms): 1,397 s on 60 vCPUs (Intel Xeon).", "vibrations with outer waters by B3LYP-D4 in C-PCM water, in PySCF, 7 runs (55 to 62 atoms): 2,201 to 7,397 s each on 32 vCPUs (AMD EPYC, Intel Xeon)."]}